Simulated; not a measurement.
{"defect": "interstitial O", "place": "0.3 Å into the amorphous In₃GaZn₂O₈ from interface 2, amorphous In₃GaZn₂O₈ over amorphous HfO₂", "stack": "amorphous HfO₂ on amorphous In₃GaZn₂O₈", "series": ["interstitial O in a stack of amorphous HfO₂ on amorphous In₃GaZn₂O₈, by its depth at interface 2, amorphous In₃GaZn₂O₈ over amorphous HfO₂"], "model": "The clean cell has 260 atoms and is 11.0 × 11.0 Å in the plane. It repeats 14 Å of amorphous In₃GaZn₂O₈ and 12 Å of amorphous HfO₂, with no vacuum. The periodic stack has 14 Å of amorphous In₃GaZn₂O₈ and 12 Å of amorphous HfO₂, with two abrupt interfaces and no hydrogen. Both glasses were melted and quenched together, with walls to keep their cations from mixing, on the learned potential NEP89, and then annealed on the learned potential PET-MAD, while a restraint kept the layers from polarising along the normal. This one was chosen from 8 that r²SCAN relaxed, by their energies, gaps, built-in fields and odd coordinations. It was quenched as InGaZnO₄, and In then replaced half of the Ga, evenly in depth and on the sites with more neighbours. r²SCAN aged it by keeping whichever of 812 local disturbances lowered it, and relaxed its atoms and its period at a fixed area. The glass rearranged on that replacement, with atoms moving by up to 2.3 Å, so a site may have other neighbours than in the InGaZnO₄ stack. The disorder of so small a cell leaves a built-in field of about 0.4 V/nm in the amorphous In₃GaZn₂O₈, in r²SCAN. It is one model of many possible local structures.", "method": "Plane-wave PAW DFT in our DFT code, with waves that fade out about a cutoff of 510 eV and end at 561, the one k-point (¼, ¼, ¼) and 0.01 eV of Gaussian smearing. The meta-GGA r²SCAN and the screened hybrid HSE06 each relaxed all the atoms, at a fixed lattice. The learned potential PET-MAD, which knows no charge, relaxed 120 starts near this site and proposed 32 forms. Rough neutral single points, and then the relaxed states' orbitals, suggested which charges could be stable with the Fermi level between about -0.2 and 3.9 eV on HSE06's scale below. No charge past ±4 was tried, nor past ±2 in a cell that differs from the clean one only by an O atom or an added H. r²SCAN relaxed the likeliest forms, and some that were built by rule, with the charge 0, −1 or −2. In each charge that it held, it also relaxed any new form among the lowest two that another learned potential found from those forms and 32 or more distortions. That search had two rounds, whose starts and forms are counted together, repeats included. The second had more and other distortions, and handed up to twice as many forms to r²SCAN. HSE06 relaxed the lowest of them and further starts, with the charge 0, −1 or −2. Each charge's lowest state was then solved again, in every functional, with a free spin and a search for lower electronic states. A charge counts only if it stays at the defect. Its periodic images are removed by this study's own solution of Komsa and Pasquarello's model, with a Gaussian charge and a fitted dipole between layers of calculated permittivity, lined up at the far atoms. As a check, HSE06 relaxed each state again in a cell of twice the area, without that search. A layer's band edges are calculated apart, in the same functional on a k-mesh, and lined up by the potential at its inner atoms. They are the bulk material's, and lack a thin layer's confinement, though a monolayer's are those of the lone sheet. A crystal's have r²SCAN's shift from spin–orbit coupling, which nothing else has, and a glass's lie in the tails of its bands. No energy has vibrations or temperature.", "known_errors": "Against 10 measured levels of dangling bonds at Si and SiC under SiO₂, HSE06 was 0.58 eV off on average (28% of the gap). That failed our check, as it did no better between like cases than predicting no change. On Si its +1/0 levels were on average 0.31 eV too low (28%), and its 0/−1 levels 0.13 eV too high (12%). On SiC those of a C adatom over a second-layer C, which may not be the measured centre, were 2.01 eV too high (62%). Against 46 measured levels of main-group defects in bulk crystals, placed in the middle of such stacks' channels, HSE06 gave a value for 43, and was 0.13 eV off on average (7% of the gap). That missed our marks, but beat predicting no change between like cases. Against 24 measured levels of transition metals placed likewise, HSE06 was 0.18 eV off on average (13% of the gap). That passed our check. Against 9 measured levels in insulators, which are less surely assigned, HSE06 gave a value for 7, and was 0.54 eV off on average (8% of the insulator's calculated gap), mostly too low. That missed our marks, but beat predicting no change between like cases. Against 36 measured valence offsets at insulators, HSE06 was 0.73 eV off on average (36% of their size), mostly too low. That missed our marks, but beat predicting no change between like cases. HSE06's isotropic hyperfine couplings were a median of 22% from 9 measured ones. That missed our marks, but beat predicting no change between like cases. A 4×4 k-mesh moved r²SCAN's formation energies of seven defects by up to 0.03 eV (about 1%) in a stack on Si that is 12 Å wide, and a Si vacancy's by 0.18 eV (about 5%) in one of 11 Å. The search for forms had one round unless the method says two, and it can miss a lower one, above all in a glass. After one round, a harder search put some charge over 0.1 eV lower in r²SCAN in 18 of 70 random defects, by 0.55 eV on average (19% of those formation energies) and up to 1.3. After two, a third round did so in 8 of 50 others, by 0.47 eV on average (23% of those formation energies) and up to 1.0. A state with fewer than two unpaired electrons had our DFT code's light search for lower electronic states, and its standard one lowered none of 180 such states. In 139 defects, VASP's r²SCAN levels on the same structures differed by 0.02 eV on average (0.8% of the first layer's HSE06 gap).", "notes": ["A cell of twice the area moves HSE06's energy of charge −1 by +0.22 eV, so the values aren't converged to better than that.", "A level within about 1 eV of an edge of amorphous In₃GaZn₂O₈ may be that of a carrier which the glass traps by itself, beside the defect.", "In charge −1 it lies 0.7 Å into the amorphous HfO₂ from interface 2, amorphous In₃GaZn₂O₈ over amorphous HfO₂.", "In charge −2 it lies 0.9 Å into the amorphous HfO₂ from interface 2, amorphous In₃GaZn₂O₈ over amorphous HfO₂.", "At a level outside the gap of amorphous In₃GaZn₂O₈, one of the two charges would in time give its carrier to those bands. It stays at the defect here, since this thin cell's gap is wider or its own atoms hold it."], "conventions": "Edges, levels and orbitals count from each functional's own valence edge of amorphous In₃GaZn₂O₈, where that layer comes nearest to the defect. A formation energy has the Fermi level there, and exchanges atoms with O₂ molecules. Atoms keep their numbers in the clean stack. The near atoms' places count from the defect's centre, with z across the layers. Each is at its periodic image nearest that, so a bond may cross the cell's edge. An IAO charge is an atom's charge in our DFT code's intrinsic atomic orbitals. A distortion includes any shift of whole layers against each other, which so small a cell can exaggerate.", "band_edges_eV": {"HSE06": {"amorphous In₃GaZn₂O₈": {"valence": 0.0, "conduction": 2.26}, "amorphous HfO₂": {"valence": 0.02, "conduction": 5.58}}, "HISS": {"amorphous In₃GaZn₂O₈": {"valence": 0.0, "conduction": 3.19}, "amorphous HfO₂": {"valence": 0.02, "conduction": 6.38}}, "TASK": {"amorphous In₃GaZn₂O₈": {"valence": 0.0, "conduction": 2.07}, "amorphous HfO₂": {"valence": -0.16, "conduction": 5.16}}, "r²SCAN": {"amorphous In₃GaZn₂O₈": {"valence": 0.0, "conduction": 1.18}, "amorphous HfO₂": {"valence": -0.08, "conduction": 4.36}}}, "lowest held charges as the Fermi level rises through the gap of amorphous In₃GaZn₂O₈": {"HSE06": ["0", "−2"], "HISS": ["0", "−2"], "TASK": ["0", "−2"], "r²SCAN": ["0"]}, "charge_transition_levels": [{"charges": "0/−1", "eV": {"HSE06": 2.81, "HISS": 3.4, "TASK": 1.92, "r²SCAN": 1.76}, "against amorphous In₃GaZn₂O₈": {"over the conduction edge": ["HSE06", "HISS", "r²SCAN"], "in the gap": ["TASK"]}, "in_HSE06": {"both_charges_can_be_the_lowest": false, "mass_weighted_distortion_angstrom_root_u": 26.0, "note": "The two charges differ in their bonds, so the distortion and any relaxation energy include that rebonding, which may have a barrier.", "from the edges of amorphous In₃GaZn₂O₈, eV": {"over_valence": 2.81, "under_conduction": -0.55}, "from the edges of amorphous HfO₂, eV": {"over_valence": 2.79, "under_conduction": 2.77}, "eV in a cell of twice the area": 2.99}}, {"charges": "0/−2", "eV": {"HSE06": 2.15, "HISS": 2.67, "TASK": 1.25, "r²SCAN": 1.2}, "against amorphous In₃GaZn₂O₈": {"in the gap": ["HSE06", "HISS", "TASK"], "over the conduction edge": ["r²SCAN"]}, "in_HSE06": {"both_charges_can_be_the_lowest": true, "mass_weighted_distortion_angstrom_root_u": 21.2, "note": "The two charges differ in their bonds, so the distortion and any relaxation energy include that rebonding, which may have a barrier.", "from the edges of amorphous In₃GaZn₂O₈, eV": {"over_valence": 2.15, "under_conduction": 0.12}, "from the edges of amorphous HfO₂, eV": {"over_valence": 2.12, "under_conduction": 3.43}, "eV in a cell of twice the area": 2.17}}, {"charges": "−1/−2", "eV": {"HSE06": 1.48, "HISS": 1.94, "TASK": 0.58, "r²SCAN": 0.64}, "against amorphous In₃GaZn₂O₈": {"in the gap": ["HSE06", "HISS", "TASK", "r²SCAN"]}, "in_HSE06": {"both_charges_can_be_the_lowest": false, "mass_weighted_distortion_angstrom_root_u": 15.9, "note": "The two charges differ in their bonds, so the distortion and any relaxation energy include that rebonding, which may have a barrier.", "from the edges of amorphous In₃GaZn₂O₈, eV": {"over_valence": 1.48, "under_conduction": 0.78}, "from the edges of amorphous HfO₂, eV": {"over_valence": 1.46, "under_conduction": 4.1}, "at the fixed atoms of charge −1": {"vertical_level_eV": 3.46, "relaxation_energy_eV": 1.98}, "eV in a cell of twice the area": 1.35}}], "U = E(q+1) + E(q−1) − 2E(q), in eV, by q": {"−1": {"HSE06": -1.33, "HISS": -1.46, "TASK": -1.34, "r²SCAN": -1.12}}, "charge_states": [{"charge": "0", "formation_energy_eV": {"HSE06": 0.87, "HISS": 0.81, "r²SCAN": 0.69}, "in_HSE06": {"net_spin_moment_mu_B": 0, "atoms": [{"atom": "O261", "bonds_angstrom": {"O98": 1.44, "In38": 2.171, "Hf169": 2.445}, "bond_angles_degrees": [102.3, 113.0, 128.1], "iao_charge": -0.43}, {"atom": "In38", "bonds_angstrom": {"O203": 2.088, "O134": 2.128, "O261": 2.171, "O228": 2.186, "O62": 2.208, "O133": 2.238}, "iao_charge": 1.18, "iao_charge_in_the_clean_stack": 1.16}, {"atom": "O98", "bonds_angstrom": {"O261": 1.44, "Hf148": 2.082, "Zn49": 2.115, "Zn53": 2.22}, "bond_angles_degrees": [79.2, 88.0, 103.8, 104.4, 117.1, 157.0], "iao_charge": -0.58, "iao_charge_in_the_clean_stack": -0.83}, {"atom": "Zn53", "bonds_angstrom": {"O110": 1.921, "O204": 1.929, "O94": 1.978, "O67": 2.076, "O98": 2.22}, "iao_charge": 1.51, "iao_charge_in_the_clean_stack": 1.51}, {"atom": "O99", "bonds_angstrom": {"Zn46": 1.975, "Hf148": 2.051, "Hf149": 2.26, "Hf162": 2.476}, "bond_angles_degrees": [93.2, 94.8, 109.4, 111.2, 113.6, 127.1], "iao_charge": -0.93, "iao_charge_in_the_clean_stack": -1.1}, {"atom": "O86", "bonds_angstrom": {"Hf157": 1.939, "Hf169": 1.998}, "bond_angles_degrees": [133.4], "iao_charge": -0.75, "iao_charge_in_the_clean_stack": -0.78}, {"atom": "Hf148", "bonds_angstrom": {"O216": 1.952, "O74": 1.988, "O99": 2.051, "O98": 2.082, "O108": 2.241, "O94": 2.818}, "iao_charge": 1.57, "iao_charge_in_the_clean_stack": 1.54}, {"atom": "Hf169", "bonds_angstrom": {"O86": 1.998, "O244": 2.071, "O94": 2.078, "O186": 2.083, "O208": 2.251, "O62": 2.267, "O261": 2.445}, "iao_charge": 1.52, "iao_charge_in_the_clean_stack": 1.53}], "new_bonds_angstrom": {"In38–O261": 2.17, "Zn49–O98": 2.12, "Zn53–O67": 2.08, "Zn53–O98": 2.22, "O98–O261": 1.44, "O99–Hf149": 2.26, "O99–Hf162": 2.48, "Hf169–O261": 2.44}, "broken_bonds_angstrom": {"In38–O98": 3.04, "Zn53–O99": 3.36, "O86–Hf148": 3.02, "O98–Hf169": 3.52}, "largest_move_of_a_host_atom_angstrom": {"within 5 Å": 1.6, "beyond": 0.26}, "included_correction_for_periodic_images_eV": 0.0, "near_atoms_angstrom": {"O261": [0.0, 0.0, 0.0], "O98": [0.85, -1.15, 0.19], "In38": [-0.52, 0.98, 1.86], "Hf148": [-0.24, -1.73, -1.49], "Hf169": [0.34, 1.89, -1.51], "O86": [-1.42, 1.02, -1.88], "O94": [1.63, 0.33, -1.97], "O62": [-0.65, 2.63, 0.39], "O133": [-2.2, -0.48, 1.69], "Zn53": [2.81, -0.5, -0.62], "O74": [-2.03, -2.07, -0.7], "Zn49": [1.78, -1.37, 2.07], "O110": [2.95, -0.08, 1.25], "O228": [0.45, -0.5, 3.15], "O186": [1.89, 2.69, -0.38], "O134": [1.2, 2.08, 2.49], "Zn43": [-1.1, -1.77, 2.94], "O99": [1.02, -3.3, -1.12], "O216": [-0.12, -1.43, -3.42], "Zn46": [1.0, -3.79, 0.8], "O203": [-2.05, 1.84, 2.99], "O208": [0.6, 1.87, -3.75], "O244": [-0.3, 3.76, -2.15], "Hf157": [-2.84, 1.38, -3.15], "O204": [3.75, -2.0, -1.39], "O108": [-1.08, -3.54, -2.51], "O67": [4.29, 0.66, -1.5], "Hf162": [3.18, -3.79, -2.24], "Hf149": [0.03, -5.23, -1.76]}}, "change of HSE06's formation energy in a cell of twice the area, eV": 0.04, "higher_forms_without_the_electronic_search": {"r²SCAN": [{"eV_higher": 0.03, "net_spin_moment_mu_B": 0, "new_bonds_angstrom": {"In38–O261": 2.06, "Zn53–O98": 2.19, "O98–O99": 1.5, "O99–Hf149": 2.47, "O99–Hf162": 2.3, "Hf148–O261": 2.05, "Hf169–O261": 2.19}, "broken_bonds_angstrom": {"In38–O98": 4.04, "Zn53–O99": 3.1, "O98–Hf169": 4.15, "O99–Hf148": 3.0}}, {"eV_higher": 0.29, "net_spin_moment_mu_B": 0, "new_bonds_angstrom": {"In5–O260": 2.49, "Zn49–O98": 2.02, "O86–O261": 1.46, "O99–Hf149": 2.32, "O99–Hf162": 2.4, "Hf144–O195": 2.53, "Hf148–O261": 2.24, "Hf169–O261": 2.14}, "broken_bonds_angstrom": {"In5–O195": 3.26, "Zn53–O99": 3.21, "O86–Hf148": 3.44, "O94–Hf148": 2.87, "O98–Hf169": 3.48}}, {"eV_higher": 0.37, "net_spin_moment_mu_B": 0, "new_bonds_angstrom": {"O86–O261": 1.47, "O99–Hf162": 2.58, "Hf157–O261": 2.16, "Hf169–O261": 2.17}, "broken_bonds_angstrom": {"Zn53–O99": 2.43}}, {"eV_higher": 0.73, "net_spin_moment_mu_B": 0, "new_bonds_angstrom": {"In31–O61": 2.39, "In38–O261": 2.17, "O62–O261": 1.45, "O92–Hf180": 2.33, "O99–Hf162": 2.64, "Hf142–O199": 2.22, "Hf169–O261": 2.16}, "broken_bonds_angstrom": {"In38–O62": 2.93, "O62–Hf169": 3.03, "Hf159–O199": 3.75}}, {"eV_higher": 0.84, "net_spin_moment_mu_B": 0, "new_bonds_angstrom": {"Ga7–O261": 1.98, "Ga10–O261": 1.97, "In25–O69": 2.25, "In36–O133": 2.17, "In38–O261": 2.28, "O133–O261": 1.49}, "broken_bonds_angstrom": {"Ga7–O133": 2.84, "Ga10–O133": 2.49, "In38–O133": 2.85}}, {"eV_higher": 0.92, "net_spin_moment_mu_B": 0, "new_bonds_angstrom": {"In31–O61": 2.46, "In31–O261": 2.07, "In35–O261": 2.16, "O62–O261": 1.45, "O99–Hf162": 2.73}, "broken_bonds_angstrom": {"In31–O62": 2.63, "In35–O62": 3.16}}, {"eV_higher": 1.07, "net_spin_moment_mu_B": 0, "new_bonds_angstrom": {"In24–O231": 2.29, "In27–O240": 2.22, "Zn49–O99": 2.18, "O86–Hf176": 2.45, "Hf152–O261": 2.25, "Hf157–O261": 2.2, "O224–O261": 1.5}, "broken_bonds_angstrom": {"In27–O207": 2.98, "Hf152–O231": 3.06}}, {"eV_higher": 1.1, "net_spin_moment_mu_B": 0, "new_bonds_angstrom": {"In31–O261": 2.21, "Hf152–O261": 2.23, "O233–O261": 1.48}, "broken_bonds_angstrom": {"Ga10–O107": 2.63, "In31–O233": 2.79}}, {"eV_higher": 1.38, "net_spin_moment_mu_B": 0, "new_bonds_angstrom": {"In31–O61": 2.4, "In31–O261": 2.09, "O62–O261": 1.46, "Hf169–O261": 2.27}, "broken_bonds_angstrom": {"In31–O62": 2.92}}]}}, {"charge": "−1", "formation_energy_eV": {"HSE06": 3.68, "HISS": 4.21, "r²SCAN": 2.45}, "in_HSE06": {"net_spin_moment_mu_B": 1, "atoms": [{"atom": "O261", "bonds_angstrom": {"Hf152": 2.197, "Ga7": 2.212, "Hf157": 2.257}, "bond_angles_degrees": [94.1, 100.3, 146.3], "iao_charge": -0.55}, {"atom": "O224", "bonds_angstrom": {"Hf157": 2.032, "Hf152": 2.102, "Hf145": 2.107}, "bond_angles_degrees": [104.1, 111.5, 139.4], "iao_charge": -0.62, "iao_charge_in_the_clean_stack": -0.76}, {"atom": "In27", "bonds_angstrom": {"O75": 2.075, "O81": 2.087, "O181": 2.094, "O240": 2.202, "O234": 2.227}, "iao_charge": 1.16, "iao_charge_in_the_clean_stack": 1.16}, {"atom": "O207", "bonds_angstrom": {"Hf149": 2.086, "In31": 2.1, "Hf150": 2.216}, "bond_angles_degrees": [104.9, 113.3, 136.0], "iao_charge": -0.82, "iao_charge_in_the_clean_stack": -0.83}, {"atom": "Zn53", "bonds_angstrom": {"O110": 1.907, "O204": 1.922, "O94": 1.947, "O67": 2.092}, "bond_angles_degrees": [84.7, 92.2, 101.4, 112.9, 115.1, 131.0], "iao_charge": 1.51, "iao_charge_in_the_clean_stack": 1.51}, {"atom": "O99", "bonds_angstrom": {"Zn46": 1.92, "Hf148": 1.983, "Zn49": 2.13}, "bond_angles_degrees": [80.5, 120.8, 123.8], "iao_charge": -1.11, "iao_charge_in_the_clean_stack": -1.1}, {"atom": "Hf152", "bonds_angstrom": {"O67": 2.037, "O224": 2.102, "O107": 2.124, "O233": 2.126, "O261": 2.197, "O192": 2.215, "O111": 2.258}, "iao_charge": 1.57, "iao_charge_in_the_clean_stack": 1.58}, {"atom": "O231", "bonds_angstrom": {"Zn44": 1.961, "In32": 2.166, "In24": 2.196, "In13": 2.224}, "bond_angles_degrees": [87.3, 94.4, 101.5, 104.9, 122.4, 149.4], "iao_charge": -0.97, "iao_charge_in_the_clean_stack": -0.95}], "new_bonds_angstrom": {"Ga7–O261": 2.21, "In24–O231": 2.2, "In27–O240": 2.2, "In36–O222": 2.3, "Zn49–O99": 2.13, "Zn53–O67": 2.09, "O86–Hf176": 2.36, "Hf152–O261": 2.2, "Hf157–O261": 2.26}, "broken_bonds_angstrom": {"In27–O207": 3.1, "Zn53–O99": 2.48, "Hf152–O231": 3.29, "Hf155–O238": 3.11}, "largest_move_of_a_host_atom_angstrom": {"within 5 Å": 0.85, "beyond": 0.54}, "hirshfeld_spins": {"O261": 0.64, "O224": 0.31}, "hyperfine_couplings_MHz": [{"atom": "O261", "isotope": "O-17", "isotropic": -52.8, "principal_values": [-270.3, 55.4, 56.4]}, {"atom": "O224", "isotope": "O-17", "isotropic": -55.2, "principal_values": [-170.5, 2.2, 2.8]}, {"atom": "Ga7", "isotope": "Ga-69", "isotropic": -17.0, "principal_values": [-17.7, -16.8, -16.4]}, {"atom": "O184", "isotope": "O-17", "isotropic": -6.7, "principal_values": [-14.8, -2.7, -2.7]}], "localised_orbitals": [{"eV": 3.22, "spin": "down", "filling": 0.0, "share_on_the_near_atoms": 0.91, "largest_shares": {"O261": 0.55, "O224": 0.26}}], "included_correction_for_periodic_images_eV": 0.02, "near_atoms_angstrom": {"O98": [-0.07, 0.39, -0.05], "Hf148": [-0.25, -1.16, -1.36], "In38": [-0.59, 1.11, 1.81], "Hf169": [0.42, 1.92, -1.34], "O99": [1.08, -2.11, -0.23], "O94": [1.66, 0.28, -1.94], "Zn49": [1.6, -1.36, 1.7], "O86": [-0.85, 0.72, -2.5], "O133": [-2.3, -0.35, 1.63], "O74": [-1.91, -2.06, -0.69], "O62": [-0.71, 2.87, 0.41], "O110": [2.83, 0.0, 1.09], "O228": [0.43, -0.43, 2.98], "Zn53": [2.94, -0.55, -0.73], "O261": [-3.0, 0.53, -1.04], "O186": [2.01, 2.76, -0.48], "O134": [1.09, 2.23, 2.5], "Ga7": [-3.32, -1.22, 0.27], "Zn43": [-1.19, -1.56, 2.95], "Zn44": [2.73, 2.11, 1.32], "Zn46": [0.67, -3.65, 0.84], "O81": [-0.74, -3.3, 2.21], "Hf157": [-2.67, 1.27, -3.15], "In31": [-2.51, 3.79, 0.02], "O67": [4.29, 0.85, -1.5], "O204": [3.89, -2.02, -1.54], "O233": [-3.95, 2.4, 0.88], "O181": [-3.66, -2.72, 1.59], "O107": [-4.85, 0.0, 0.64], "O111": [-3.51, 3.02, -1.79], "Hf150": [-2.93, -3.62, -1.72], "In13": [4.61, -0.19, 2.1], "O224": [-4.43, 0.45, -2.52], "Hf152": [-4.93, 1.56, -0.81], "O231": [4.54, 2.03, 2.07], "In27": [-2.51, -4.4, 2.06], "Hf149": [-0.06, -5.47, -1.77], "O207": [-1.91, -5.37, -0.81], "O234": [-1.15, 4.99, 2.78], "O75": [-3.47, 4.82, 1.61], "Hf145": [-5.43, -1.4, -2.57], "O192": [5.21, 3.6, -0.74], "O240": [-3.56, -4.11, 3.98], "In24": [4.91, 1.98, 4.23], "In32": [5.44, 3.92, 1.52]}}, "change of HSE06's formation energy in a cell of twice the area, eV": 0.22, "higher_forms_without_the_electronic_search": {"HSE06": [{"eV_higher": 0.22, "net_spin_moment_mu_B": 1, "new_bonds_angstrom": {"In31–O261": 2.17, "Hf157–O261": 2.04, "Hf169–O261": 2.09}}], "r²SCAN": [{"eV_higher": 0.12, "net_spin_moment_mu_B": 1, "new_bonds_angstrom": {"In31–O261": 2.18, "O99–Hf162": 2.64, "Hf157–O261": 2.05, "Hf169–O261": 2.1}}, {"eV_higher": 0.26, "net_spin_moment_mu_B": 1, "new_bonds_angstrom": {"Ga7–O261": 2.03, "Ga10–O261": 1.98, "In25–O69": 2.37, "In36–O133": 2.17, "In38–O261": 2.19}, "broken_bonds_angstrom": {"In36–O181": 2.6, "In38–O133": 3.02}}]}}, {"charge": "−2", "formation_energy_eV": {"HSE06": 5.17, "HISS": 6.15, "r²SCAN": 3.09}, "in_HSE06": {"net_spin_moment_mu_B": 0, "atoms": [{"atom": "O261", "bonds_angstrom": {"Hf157": 2.051, "In31": 2.053, "Hf169": 2.15}, "bond_angles_degrees": [106.6, 107.1, 135.3], "iao_charge": -0.78}, {"atom": "In31", "bonds_angstrom": {"O261": 2.053, "O62": 2.099, "O75": 2.147, "O233": 2.196, "O207": 2.217}, "iao_charge": 1.16, "iao_charge_in_the_clean_stack": 1.17}, {"atom": "O111", "bonds_angstrom": {"Hf151": 2.026, "Hf152": 2.056, "Hf157": 2.228}, "bond_angles_degrees": [98.3, 119.8, 141.5], "iao_charge": -0.76, "iao_charge_in_the_clean_stack": -0.82}, {"atom": "Hf152", "bonds_angstrom": {"O67": 1.966, "O111": 2.056, "O224": 2.061, "O233": 2.112, "O107": 2.224, "O192": 2.244}, "iao_charge": 1.55, "iao_charge_in_the_clean_stack": 1.58}, {"atom": "O231", "bonds_angstrom": {"Zn44": 1.972, "In32": 2.161, "In13": 2.227, "In24": 2.255}, "bond_angles_degrees": [86.0, 94.4, 98.5, 109.2, 123.4, 147.4], "iao_charge": -0.97, "iao_charge_in_the_clean_stack": -0.95}], "new_bonds_angstrom": {"In24–O231": 2.25, "In31–O261": 2.05, "In35–O230": 2.32, "O86–Hf176": 2.23, "Hf157–O261": 2.05, "Hf169–O261": 2.15}, "broken_bonds_angstrom": {"In31–O111": 2.86, "Hf152–O231": 3.17}, "largest_move_of_a_host_atom_angstrom": {"within 5 Å": 0.86, "beyond": 0.76}, "included_correction_for_periodic_images_eV": 0.13, "near_atoms_angstrom": {"O98": [-0.04, 0.23, 0.03], "Hf148": [-0.23, -1.24, -1.43], "In38": [-0.52, 1.07, 1.86], "Hf169": [0.17, 1.86, -1.27], "O94": [1.6, 0.25, -1.93], "O86": [-0.82, 0.52, -2.54], "O133": [-2.29, -0.45, 1.65], "Zn53": [2.71, -0.75, -0.7], "O74": [-1.98, -2.0, -0.75], "O62": [-0.51, 2.9, 0.63], "O110": [2.85, -0.14, 1.11], "Zn49": [1.76, -1.31, 2.14], "O261": [-1.97, 2.04, -1.21], "O228": [0.4, -0.46, 3.14], "O186": [1.93, 2.66, -0.48], "O134": [1.19, 2.13, 2.59], "Zn44": [2.7, 1.96, 1.24], "Zn43": [-1.2, -1.65, 2.93], "Hf157": [-2.68, 1.38, -3.01], "In31": [-2.39, 3.62, 0.04], "O67": [4.24, 0.81, -1.49], "O224": [-4.13, 0.26, -2.1], "O233": [-3.99, 2.34, 0.81], "O107": [-4.7, -0.07, 0.58], "In13": [4.7, -0.25, 2.06], "O231": [4.53, 1.97, 1.98], "Hf152": [-5.08, 1.6, -0.84], "O111": [-4.1, 2.86, -2.13], "O207": [-1.83, -5.31, -0.54], "O75": [-3.41, 4.7, 1.59], "O192": [5.05, 3.65, -0.62], "In24": [4.97, 1.92, 4.19], "In32": [5.48, 3.86, 1.51], "Hf151": [-4.73, 4.77, -2.36]}}, "change of HSE06's formation energy in a cell of twice the area, eV": 0.09, "higher_forms_without_the_electronic_search": {"r²SCAN": [{"eV_higher": 0.09, "net_spin_moment_mu_B": 0, "new_bonds_angstrom": {"In31–O261": 2.07, "O86–Hf176": 2.23, "Hf157–O261": 2.03, "Hf169–O261": 2.11}, "broken_bonds_angstrom": {"In31–O111": 2.82}}, {"eV_higher": 0.27, "net_spin_moment_mu_B": 0, "new_bonds_angstrom": {"Ga7–O261": 1.99, "In24–O231": 2.18, "In27–O240": 2.26, "Zn49–O99": 2.16, "Zn53–O67": 2.07, "O86–Hf176": 2.33, "Hf152–O261": 2.16, "Hf157–O261": 2.18}, "broken_bonds_angstrom": {"In27–O207": 2.9, "Zn53–O99": 2.44, "Hf152–O231": 3.4, "Hf155–O238": 3.07}}, {"eV_higher": 0.47, "net_spin_moment_mu_B": 0, "new_bonds_angstrom": {"Ga7–O261": 1.93, "In25–O69": 2.29, "In36–O133": 2.08, "In38–O261": 2.14, "Zn49–O99": 2.24, "O94–Hf176": 2.77, "Hf148–O261": 2.18}, "broken_bonds_angstrom": {"In38–O133": 3.16, "O108–Hf148": 3.2}}]}}], "agreement_of_the_functionals": {"formation_energies_of_one_sign": "3 of 3"}, "run_times": ["r²SCAN relaxation in our DFT code, 23 runs (260 to 261 atoms): 135 to 1,046 s each on 16 vCPUs (AMD EPYC, AMD EPYC 9755, Intel Xeon, Intel Xeon 6975P-C).", "search of the defect's forms with the learned potential PET-MAD, 2 runs (261 atoms): 849 to 1,068 s each on 16 vCPUs (AMD EPYC).", "r²SCAN single point with a search for lower states in our DFT code, 6 runs (260 to 261 atoms): 209 to 350 s each on 32 vCPUs (AMD EPYC, Intel Xeon).", "r²SCAN rough single points on the proposed forms in our DFT code, 5 runs (261 atoms): 205 to 584 s each on 16 vCPUs (Intel Xeon, Intel Xeon 6975P-C).", "r²SCAN relaxation in our DFT code, 2 runs (261 atoms): 21 to 22 s each on one H100.", "relaxations with a learned potential, and not DFT, 6 runs (261 atoms): 11 to 21 s each on one shared H100.", "HSE06 relaxation in our DFT code (260 atoms): 35 s on one H200.", "HSE06 single point with a search for lower states in our DFT code, 5 runs (260 to 261 atoms): 1,199 to 3,710 s each on 32 vCPUs (AMD EPYC, Intel Xeon).", "HSE06 relaxation in our DFT code, 5 runs (261 atoms): 330 to 1,825 s each on 32 vCPUs (AMD EPYC, Intel Xeon).", "HISS single point with a search for lower states in our DFT code, 4 runs (260 to 261 atoms): 1,479 to 1,676 s each on 32 vCPUs (AMD EPYC).", "TASK single point with a search for lower states in our DFT code, 4 runs (260 to 261 atoms): 177 to 437 s each on 32 vCPUs (AMD EPYC, Intel Xeon).", "HSE06 relaxation in our DFT code, 4 runs (520 to 521 atoms): 41 to 181 s each on one H100."]}